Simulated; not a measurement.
{"formula": "Mn3O4F2", "space_group": "P2_1/c", "property": "relaxed structure and formation energy", "method": {"name": "r²SCAN+U (U = 1.7 eV on Mn)", "program": "dft", "known_error": "On oxides and halides with a U in our tests, it missed measured formation enthalpies by 0.03 eV per atom and volumes by 1% on average. Its competing phases and elements may have used any of our builds. Put on one zero, their energies agreed within 0.13 meV per atom in nine of ten, but about one magnetic run in fifty ended in another state."}, "notes": ["The hull is built from a list of measured and predicted phases of these elements, in the same method. Most of those were relaxed by a learned potential and then loosely by DFT, which in a few left the potential's cell as it was.", "The energies of the metals with a U, and of O₂, F₂ and Cl₂, each have a shift that is fitted to measured formation enthalpies.", "In our tests on fluorides of Cr and Co, the method favoured the metal's higher valence by about 0.2 eV per metal atom, which bears on the energy above the hull.", "A label such as Mn1 counts that element's sites, in the structure's order.", "The formation energy is relative to Mn's fitted energy, O₂'s fitted energy and F₂'s fitted energy.", "r²SCAN+U can choose the wrong magnetic order, or give one to a crystal that really has none."], "caution": "Some of these results are doubtful; see the notes after them.", "structure": {"cell": {"a": 4.531, "b": 4.539, "c": 10.115, "beta": 116.61}, "sites": [["Mn", "2a", 0, 0, 0], ["Mn", "4e", 0.31, 0.0253, 0.3406], ["O", "4e", 0.0161, 0.17, 0.8288], ["O", "4e", 0.3113, 0.6966, 0.0015], ["F", "4e", 0.3798, 0.2351, 0.1797]], "relaxed_in": "r²SCAN+U (U = 1.7 eV on Mn)", "before_relaxation": {"source": "a calculated one from the Materials Project", "space_group": "P2_1/c", "cell": {"a": 4.627, "b": 4.613, "c": 10.273, "beta": 116.56}, "sites": [["Mn", "2a", 0, 0, 0], ["Mn", "4e", 0.3099, 0.0197, 0.34], ["O", "4e", 0.02, 0.1767, 0.8298], ["O", "4e", 0.3088, 0.6921, 0.0008], ["F", "4e", 0.382, 0.2206, 0.1789]]}}, "values": {"formation_energy_eV_per_atom": -2.157, "energy_above_hull_meV_per_atom": 52, "band_gap_eV": 0.0, "states_at_fermi_level_per_eV_per_atom": 0.05, "unenhanced_sommerfeld_coefficient_mJ_per_K2_per_mol_of_atoms": 0.12, "density_g_per_cm3": 4.76, "volume_Å3_per_atom": 10.33, "magnetic_order": "ferromagnetic", "kind_of_order_is_decided_in_this_method": true, "net_moment_μB_per_formula_unit": 11.0, "dimensions_of_bonding": 3, "is_polar": false, "nearest_neighbours_Å": {"Mn–O": 1.89, "Mn–F": 2.0}, "neighbours": {"Mn1": "4 O (2 at 1.93 and 2 at 1.97 Å) and 2 F at 2.15 Å [MnO₄F₂ octahedron, angles 77 to 103°]", "Mn2": "4 O (1 at 1.89 and 3 at 1.91 Å) and 2 F at 2.00 and 2.03 Å [MnO₄F₂ octahedron, angles 80 to 103°]", "O1": "3 Mn (1 at 1.89, 1 at 1.91 and 1 at 1.93 Å)", "O2": "3 Mn (2 at 1.91 and 1 at 1.97 Å)", "F": "3 Mn (1 at 2.00, 1 at 2.03 and 1 at 2.15 Å)"}, "shortest_distances_of_other_pairs_Å": {"Mn–Mn": 2.91}, "lowest_mixture_of_other_formulas": [{"formula": "MnO2", "space_group": "P4_2/mnm", "share_of_atoms": 0.667, "formation_energy_eV_per_atom": -1.836, "structure_is_from": "the Materials Project"}, {"formula": "MnF2", "space_group": "P4_2/mnm", "share_of_atoms": 0.333, "formation_energy_eV_per_atom": -2.953, "structure_is_from": "the Materials Project"}], "energy_above_that_mixture_meV_per_atom": 52}, "notes_on_the_results": {"notes": ["A learned potential took the relaxation's first steps, and DFT finished it.", "The states at the Fermi level are averaged over about 0.1 eV. Its bands overlap so little that this average may be what gives it most of them, so they and the Sommerfeld coefficient are only rough.", "Through its 4 O and 2 F, each Mn shares edges with 2 Mn, and corners with 8 Mn (Mn–O/F–Mn 123 to 139°).", "Another structure of this formula, one from the Materials Project in space group P-1, lies 16 meV per atom below the crystal. That structure has a formation energy of −2.172 eV per atom and 10.2 Å³ per atom, and is listed with 18 atoms in its primitive cell. On its own mesh of k-points, that structure's gap is 1.4 eV in r²SCAN+U (a full calculation may find another magnetic order, and a gap that differs by about 1 eV).", "The gap depends on the magnetic order: on the k-points of the final runs in r²SCAN+U, an order with opposed spins at +14.4 meV per Mn has a gap of about 0.6 eV, where the given order has none.", "A distortion to a lower symmetry strains the crystal by up to 1.5% and shifts atoms by up to 0.10 Å, which is averaged out in the structure that is given. Before that averaging, half of Mn2 has 4 O (2 at 1.85, 1 at 1.88 and 1 at 1.95 Å) and half has 4 O at 1.87 to 1.98 Å; half of Mn1 has 4 O (2 at 1.94 and 2 at 1.95 Å) and half has 4 O (2 at 1.91 and 2 at 2.00 Å).", "Occupations of the d shells' natural orbitals, out of 1 for each spin, with U = 1.7 eV on Mn: Mn1, majority 0.99 × 2, 0.98, 0.97, 0.52 and minority 0.23, 0.11, 0.09, 0.05, 0.04; half of Mn2, majority 0.99 × 3, 0.57, 0.51 and minority 0.28, 0.25, 0.13, 0.12, 0.08; half of Mn2, majority 0.99 × 3, 0.91, 0.49 and minority 0.23, 0.15, 0.10, 0.07, 0.06.", "The electrons with a U may settle in several states, and this is the lowest that a search found in this cell.", "It has no gap, as the valence and conduction bands overlap, by at least 0.04 eV.", "The crystal comes out as a metal with its U, which suits insulators: a U favours moments, and an order of charges or orbitals that would open a gap can be missed.", "r²SCAN+U can leave a compound of trivalent Mn without a gap, and in another magnetic order, where the real one is an insulating antiferromagnet.", "The search for its ground state included starts in which octahedra of Mn had been given a Jahn–Teller distortion. Other distortions weren't searched for, so the crystal may be unstable against one.", "Its competing phases had fewer starts in their searches, so one with Mn may have a lower state too, which would raise the energy above the hull."]}, "run_times": {"relaxation_and_ground_state": ["The learned potential PET-OMat, first guess at the structure, which DFT may not use (18 atoms): 16 s on 4 vCPUs (AMD EPYC).", "r²SCAN+U single point, 12 runs (18 atoms, spin-polarised): from 15 s (24 k-points, light settings) to 55 s (48 k-points) on 4 vCPUs (Intel Xeon), summing to 6.8 min.", "r²SCAN+U single point, 26 runs (spin-polarised): from 12 s (18 atoms, 144 k-points, light settings) to 6.6 min (72 atoms, 120 k-points) on 16 vCPUs, summing to 26 min.", "r²SCAN+U search for the lowest filling of the orbitals, 3 runs (18 atoms, 18 k-points, spin-polarised, light settings): 19 to 41 s each on 4 vCPUs (Intel Xeon), summing to 97 s.", "r²SCAN+U search for the lowest filling of the orbitals, 2 runs (spin-polarised, light settings): 7 s (18 atoms, 18 k-points) and 2.3 min (72 atoms, 4 k-points) on 16 vCPUs (Intel Xeon).", "r²SCAN+U relaxation, 9 runs (spin-polarised): from 28 s (36 atoms, 96 k-points, 7 steps) to 6.7 min (72 atoms, 48 k-points, 14 steps) on 16 vCPUs, summing to 22 min.", "r²SCAN+U relaxation, 17 runs (spin-polarised): from 27 s (18 atoms, 192 k-points, 2 steps) to 8.9 min (72 atoms, 48 k-points, 8 steps) on 16 vCPUs (Intel Xeon), summing to 30 min.", "r²SCAN+U single point, 75 runs (spin-polarised): from 5 s (18 atoms, 24 k-points, light settings) to 8.9 min (72 atoms, 120 k-points) on 16 vCPUs, summing to 51 min.", "r²SCAN+U single point (18 atoms, 50 k-points, spin-polarised): 27 s on 4 vCPUs (Intel Xeon).", "r²SCAN+U single point with band energies, 6 runs (18 atoms, 512 k-points, spin-polarised): from 71 s to 98 s (both of those: bands at 15 k-points) on 16 vCPUs (Intel Xeon), summing to 8.6 min.", "Together these used 38 vCPU-hours."]}}